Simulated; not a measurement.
{"title": "On amorphous AlF₃, one Al atom takes 3 H in exchange for the surface's halide", "sort": "ligand exchange", "process": "A model of a step in thermal atomic layer etching. Materials and reagents are varied systematically, so this pair needn't be a known or workable etch.", "surface": "amorphous AlF₃. The reacting atom is one of the top Al atoms, chosen for its low coordination. It starts with 5 F as neighbours, of which 1 F is terminal.", "notation": "Each energy is that of its equation's right side less the left, so it's negative where energy is released. What isn't in square brackets is a gas.", "series": [{"series": "On fluorides and fluorinated surfaces, a metal atom takes 3 H in exchange for the surface's halide", "what_changes": "the surface", "here": "amorphous AlF₃"}, {"series": "On surfaces of AlF₃, a metal atom takes 3 H in exchange for the surface's halide", "what_changes": "the face or the site", "here": "amorphous AlF₃"}, {"series": "On amorphous AlF₃, one Al atom takes 3 of an anionic ligand in exchange for the surface's halide", "what_changes": "the ligand", "here": "H"}, {"series": "On amorphous AlF₃, one Al atom takes one H after another", "what_changes": "their number", "here": 3}, {"series": "On fluorides and fluorinated surfaces, a metal atom takes as many H as its valence", "what_changes": "the surface", "here": "amorphous AlF₃"}], "method": {"slab": "The slab is the lowest of 16 melts that were quenched within about 25 ps by the learned potential PET-MAD with D3(BJ). Both its sides were relaxed in r²SCAN+rVV10 before its lowest atoms were held. For this record DFT relaxed all but the 46 held atoms of the slab's 104 (Al₂₆F₇₈), in a periodic cell of 11.80 by 11.80 Å at 90° (1.39 nm²) that is 30 Å high.", "dft": "Plane-wave PAW DFT in our DFT code, with a cutoff of 570 eV (around which the plane waves fade out), the Γ point alone, Gaussian smearing of 0.02 eV and a dipole correction. Each gas is one molecule in a box, at the same cutoff. Structures were converged on r²SCAN+rVV10's own forces, to 0.03 eV/Å unless a doubt says otherwise, by our optimiser, in which a learned potential only chooses the next point. Each energy is then a single point with a search for lower electronic states, magnetic ones included. The values in HSE06-D3(BJ), rev-vdW-DF2, RPBE and ωB97M-V are such single points on r²SCAN+rVV10's structures, and not those methods' own minima or saddles. RPBE has no dispersion term, so can put a state that dispersion binds, as it does a large adsorbed molecule, far too high.", "search": "Each changed surface was searched with the potential PET-MAD-S 1.6, learned from r²SCAN without spin, with D3(BJ) added, in 432 to 576 relaxations from random starts, short hot dynamics, ligands placed anew and hops of anions. Only forms in which every ligand is whole and bonded to the reacting atom, and no other metal atom has moved by over 1.6 Å, were counted. Those counts include a deeper search, from new starts and with more moves of anions, for the surface with 2 H on its Al atom and 2 F fewer, the surface with 3 H on its Al atom and 3 F fewer and the surface without its Al atom and 3 F. The vacancy was also searched without the limit on moves, which gained 0.1 eV at most. Molecules' shapes and spins were searched with the learned potential OrbMol-v2. DFT relaxed the lowest one or few of each, and its own lowest is given. A lower form may exist."}, "known_errors": ["This sort missed our check against the temperatures at which chlorosilanes and TiCl₄ begin to etch fluoride powders, which tests only an order. Over 17 cases, the energy of an atom's whole removal from one flat face in r²SCAN+rVV10 put 28 of 38 like pairs (74%) in the measured order, where the mark was 75% and chance gives 50%. Those cases rest on seven slabs, and no other ligand or sort of surface was tested.", "A search with twice the effort and another seed led DFT to a form of one of the changed surfaces over 0.1 eV lower in 11 of 46 repeated cases (by up to 1.33 eV). Those repeats were made without any deeper search. On halides, slabs with 1.5 to 2.1 times the atoms changed 12 cases' energies by 0.076 eV on average (2.1% of their mean size), and by at most 0.22. VASP, on the same structures and where it found the same total moments, changed 26 cases' energies by 0.035 eV on average (1.3% of their mean size), and by at most 0.18. A finer k-mesh changed 24 cases' energies by 0.007 eV on average (0.2% of their mean size), and by at most 0.08.", "With two or more ligands on the atom, one search alone can miss a far lower form. ", "Molecules and crystals passed our check of the changes between like cases, against measured or tabulated enthalpies, which include the vibrations that these energies lack. r²SCAN+rVV10's mean errors, with their shares of the enthalpies' mean size, were 0.17 eV (5%) for 19 sublimations of halides, 0.10 eV (9%) for 13 gaseous dimers and adducts, 0.31 eV (33%) for 9 gas reactions that each exchange two to four F for Cl (half of it from InF₃ alone) and 0.33 eV (35%) for 4 reactions that form gaseous acetylacetonates. In the first two groups its values mostly lie above the enthalpies. On r²SCAN+rVV10's structures the four shares were 4, 8, 50 and 52% in HSE06-D3(BJ); 11, 10, 39 and 46% in rev-vdW-DF2; 43, 42, 41 and 53% in RPBE; 4, 5, 35 and 24% in ωB97M-V.", "Energies are electronic ones, extrapolated to no smearing, with no zero-point, thermal or entropy terms and no spin–orbit coupling. They hold for this slab and coverage, and the slab's size wasn't varied for this case.", "These are differences between minima. No barrier was calculated, nor any decomposition of the ligands, and each gas is the one written molecule, though some would condense or form larger ones."], "doubts": ["An amorphous surface has many unlike sites, and this is one site of one small model."], "values": [{"quantity": "energy to take up the last ligand from its acid", "definition": "[the surface with 2 H on its Al atom and 2 F fewer] + H₂ → [the surface with 3 H on its Al atom and 3 F fewer] + HF", "eV": {"r²SCAN+rVV10": 2.35, "HSE06-D3(BJ)": 2.09, "rev-vdW-DF2": 2.14, "RPBE": 1.87, "ωB97M-V": 2.26}, "agreement": "The 4 methods with dispersion agree on the sign, and span 0.26 eV, or 11% of r²SCAN+rVV10's value. RPBE, without dispersion, has the same sign as r²SCAN+rVV10."}, {"quantity": "energy for the atom to leave with its ligands", "definition": "[the surface with 3 H on its Al atom and 3 F fewer] → [the surface without its Al atom and 3 F] + AlH₃", "eV": {"r²SCAN+rVV10": 3.28, "HSE06-D3(BJ)": 3.03, "rev-vdW-DF2": 2.9, "RPBE": 2.02, "ωB97M-V": 3.1}, "agreement": "The 4 methods with dispersion agree on the sign, and span 0.38 eV, or 12% of r²SCAN+rVV10's value. RPBE, without dispersion, has the same sign as r²SCAN+rVV10."}, {"quantity": "energy for the atom to leave as its plain halide", "definition": "[the starting surface] → [the surface without its Al atom and 3 F] + AlF₃", "eV": {"r²SCAN+rVV10": 4.39, "HSE06-D3(BJ)": 3.93, "rev-vdW-DF2": 3.69, "RPBE": 2.43, "ωB97M-V": 4.2}, "agreement": "The 4 methods with dispersion agree on the sign, and span 0.70 eV, or 16% of r²SCAN+rVV10's value. RPBE, without dispersion, has the same sign as r²SCAN+rVV10."}, {"quantity": "energy of the whole removal from this site", "definition": "[the starting surface] + 3 H₂ → [the surface without its Al atom and 3 F] + AlH₃ + 3 HF", "eV": {"r²SCAN+rVV10": 9.74, "HSE06-D3(BJ)": 8.75, "rev-vdW-DF2": 8.79, "RPBE": 7.23, "ωB97M-V": 9.25}, "agreement": "The 4 methods with dispersion agree on the sign, and span 0.99 eV, or 10% of r²SCAN+rVV10's value. RPBE, without dispersion, has the same sign as r²SCAN+rVV10."}, {"quantity": "dimerisation energy of the product", "definition": "2 AlH₃ → (AlH₃)₂", "eV": {"r²SCAN+rVV10": -1.8, "HSE06-D3(BJ)": -1.74, "rev-vdW-DF2": -1.59, "RPBE": -1.48, "ωB97M-V": -1.58}, "agreement": "The 4 methods with dispersion agree on the sign, and span 0.22 eV, or 12% of r²SCAN+rVV10's value. RPBE, without dispersion, has the same sign as r²SCAN+rVV10."}, {"quantity": "energy to take up the last ligand from another reagent", "definition": "[the surface with 2 H on its Al atom and 2 F fewer] + SiH₄ → [the surface with 3 H on its Al atom and 3 F fewer] + SiH₃F", "eV": {"r²SCAN+rVV10": 1.2, "HSE06-D3(BJ)": 1.09, "rev-vdW-DF2": 1.04, "RPBE": 0.9, "ωB97M-V": 1.16}, "agreement": "The 4 methods with dispersion agree on the sign, and span 0.16 eV, or 13% of r²SCAN+rVV10's value. RPBE, without dispersion, has the same sign as r²SCAN+rVV10."}, {"quantity": "energy of the whole removal from this site by that reagent", "definition": "[the starting surface] + 3 SiH₄ → [the surface without its Al atom and 3 F] + AlH₃ + 3 SiH₃F", "eV": {"r²SCAN+rVV10": 6.26, "HSE06-D3(BJ)": 5.75, "rev-vdW-DF2": 5.49, "RPBE": 4.31, "ωB97M-V": 5.94}, "agreement": "The 4 methods with dispersion agree on the sign, and span 0.77 eV, or 12% of r²SCAN+rVV10's value. RPBE, without dispersion, has the same sign as r²SCAN+rVV10."}], "notes": ["In the search for the surface with 2 H on its Al atom and 2 F fewer, the learned potential met a form 0.16 eV below its own lowest, in which a ligand was no longer bonded to the reacting atom, and which DFT didn't calculate. That form was passed over, so the state may be metastable.", "In the search for the surface with 3 H on its Al atom and 3 F fewer, the learned potential met a form 0.12 eV below its own lowest, in which a ligand was no longer bonded to the reacting atom, and which DFT didn't calculate. That form was passed over, so the state may be metastable."], "states": {"about": "All of these are r²SCAN+rVV10's, unless a key names another method. An atom's number is its place in the cell, and a bonded neighbour is any atom within about 1.3 times the sum of the covalent radii. A slab's gap and edges are those of the whole thin slab at its k-points, surface states and underside included, so they aren't the material's own. Where a molecule has no bound empty level, its LUMO is a state of its box. The dipole is the whole cell's, and is positive where its positive end is on top. Numbers differ from state to state. Positions are those of the reacting atom, its ligands and their bonded neighbours, or of the atoms around a vacancy, with the vacuum along +z.", "each": [{"state": "the starting surface", "formula": "Al₂₆F₇₈", "bonded_neighbours_Å": {"Al17": "F99 1.64, F79 1.80, F37 1.80, F102 1.83, F95 1.86"}, "bonds_that_tie_it_to_the_surface_Å": {"Al17": [1.8, 1.8, 1.83, 1.86]}, "bader_charges_e": {"Al17": 2.64}, "gap_eV": {"r²SCAN+rVV10": 6.56, "HSE06-D3(BJ)": 7.94}, "band_edges_from_the_vacuum_eV": {"r²SCAN+rVV10": {"highest_filled": -9.36, "lowest_empty": -2.8}, "HSE06-D3(BJ)": {"highest_filled": -10.57, "lowest_empty": -2.63}}, "dipole_e_Å": 0.62, "positions_Å": "Al17 8.90 16.93 15.01; F37 7.12 16.92 14.73; F79 10.69 17.07 14.83; F95 8.91 18.77 14.82; F99 8.87 16.38 16.55; F102 8.98 15.66 13.69"}, {"state": "the surface with 2 H on its Al atom and 2 F fewer", "formula": "Al₂₆H₂F₇₆", "other_starts_relaxed_by_dft_lie_higher_by_eV": [0.12, 0.23], "bonded_neighbours_Å": {"Al17": "H103 1.56, H104 1.74, F37 1.83, F100 1.85, F94 1.87"}, "bonds_that_tie_it_to_the_surface_Å": {"Al17": [1.83, 1.85, 1.87]}, "ligands'_bonds_to_metal_atoms_Å": ["H: H103–Al17 1.56", "H: H104–Al10 1.65, H104–Al17 1.74"], "rise_from_its_starting_place_Å": -0.02, "bader_charges_e": {"Al17": 2.51, "H103": -0.72, "H104": -0.79, "sum over the ligands": -1.51}, "gap_eV": {"r²SCAN+rVV10": 5.93, "HSE06-D3(BJ)": 6.75}, "dipole_e_Å": 0.87}, {"state": "the surface with 3 H on its Al atom and 3 F fewer", "formula": "Al₂₆H₃F₇₅", "other_starts_relaxed_by_dft_lie_higher_by_eV": [0.02, 0.06, 0.18], "bonded_neighbours_Å": {"Al17": "H102 1.56, H103 1.75, H104 1.78, F99 1.84, F93 1.86"}, "bonds_that_tie_it_to_the_surface_Å": {"Al17": [1.84, 1.86]}, "ligands'_bonds_to_metal_atoms_Å": ["H: H102–Al17 1.56", "H: H103–Al10 1.66, H103–Al17 1.75", "H: H104–Al17 1.78, H104–Al22 1.68"], "rise_from_its_starting_place_Å": -0.08, "bader_charges_e": {"Al17": 2.47, "H102": -0.72, "H103": -0.79, "H104": -0.78, "sum over the ligands": -2.29}, "gap_eV": {"r²SCAN+rVV10": 5.84, "HSE06-D3(BJ)": 6.64}, "band_edges_from_the_vacuum_eV": {"r²SCAN+rVV10": {"highest_filled": -8.26, "lowest_empty": -2.42}, "HSE06-D3(BJ)": {"highest_filled": -8.88, "lowest_empty": -2.24}}, "dipole_e_Å": 0.89, "positions_Å": "Al10 11.60 17.49 13.41; Al17 8.91 16.97 14.94; Al22 6.13 17.83 13.67; F93 8.95 18.83 14.80; F99 8.95 15.67 13.63; H102 8.89 16.45 16.41; H103 10.64 17.09 14.72; H104 7.15 16.97 14.67"}, {"state": "H₂", "formula": "H₂", "bonded_neighbours_Å": {"H1": "H2 0.74"}, "bader_charges_e": {"H1": 0.0, "H2": 0.0}}, {"state": "HF", "formula": "HF", "bonded_neighbours_Å": {"H1": "F2 0.92"}, "bader_charges_e": {"H1": 0.72, "F2": -0.72}}, {"state": "the surface without its Al atom and 3 F", "formula": "Al₂₅F₇₅", "other_starts_relaxed_by_dft_lie_higher_by_eV": [0.28, 0.29, 0.43, 0.45, 0.72], "bonded_neighbours_Å": {"F36": "Al21 1.72, Al14 1.96", "F92": "Al14 1.66", "Al10": "F100 1.73, F44 1.73, F66 1.75, F70 1.76, F59 1.83", "Al14": "F92 1.66, F35 1.85, F45 1.86, F66 1.86, F89 1.87, F36 1.96", "Al21": "F26 1.71, F36 1.72, F37 1.75, F42 1.80, F75 1.82", "Al23": "F76 1.71, F97 1.73, F59 1.74, F96 1.76, F34 1.80", "F96": "Al23 1.76, Al16 1.88", "Al16": "F30 1.63, F87 1.76, F88 1.80, F81 1.87, F96 1.88"}, "gap_eV": {"r²SCAN+rVV10": 6.15, "HSE06-D3(BJ)": 7.52}, "dipole_e_Å": 0.1, "positions_Å": "Al10 11.56 5.80 13.32; Al14 8.76 7.96 13.40; Al16 12.35 1.02 14.53; Al21 5.82 6.28 13.56; Al23 10.15 2.70 12.50; F36 7.53 6.43 13.46; F92 8.89 7.92 15.05; F96 10.89 2.07 13.97"}, {"state": "AlH₃", "formula": "AlH₃", "bonded_neighbours_Å": {"Al1": "H3 1.58, H2 1.58, H4 1.58"}, "bader_charges_e": {"Al1": 2.27, "H2": -0.76, "H3": -0.76, "H4": -0.76}, "homo_lumo_gap_eV": {"r²SCAN+rVV10": 5.46, "HSE06-D3(BJ)": 6.05}, "positions_Å": "Al1 7.75 8.09 7.79; H2 9.26 8.27 7.39; H3 6.75 7.37 6.80; H4 7.23 8.63 9.19"}, {"state": "AlF₃", "formula": "AlF₃", "bonded_neighbours_Å": {"Al1": "F4 1.63, F3 1.63, F2 1.63"}, "bader_charges_e": {"Al1": 2.6, "F4": -0.87}}, {"state": "(AlH₃)₂", "formula": "Al₂H₆", "bonded_neighbours_Å": {"Al1": "H2 1.57, H3 1.57, H8 1.73, H4 1.73", "Al5": "H7 1.57, H6 1.57, H4 1.73, H8 1.73"}, "bader_charges_e": {"Al1": 2.3, "Al5": 2.3, "H8": -0.83}}, {"state": "SiH₄", "formula": "SiH₄", "bonded_neighbours_Å": {"Si1": "H2 1.48, H4 1.48, H3 1.48, H5 1.48"}, "bader_charges_e": {"Si1": 2.77, "H5": -0.69}}, {"state": "SiH₃F", "formula": "SiH₃F", "bonded_neighbours_Å": {"Si1": "H3 1.48, H2 1.48, H4 1.48, F5 1.60"}, "bader_charges_e": {"Si1": 2.96, "H4": -0.7, "F5": -0.87}}]}, "run_times": ["r²SCAN+rVV10 relaxation in our DFT code, with the learned potential PET-MAD choosing the steps, 19 runs (100 to 104 atoms): 39 to 80 s each on 16 vCPUs (AMD EPYC, Intel Xeon).", "r²SCAN+rVV10 single point in our DFT code, with a search for lower electronic states, 19 runs (100 to 104 atoms): 46 to 218 s each on 16 vCPUs (AMD EPYC, Intel Xeon).", "search for low forms with the learned potential PET-MAD and D3(BJ), 7 runs (100 to 104 atoms): 1,374 to 2,852 s each on 16 vCPUs (AMD EPYC).", "search for low forms with the learned potential PET-MAD and D3(BJ), 4 runs (100 to 104 atoms): 1,318 to 2,254 s each on 32 vCPUs (AMD EPYC).", "rev-vdW-DF2 single point in our DFT code, with a search for lower electronic states, 5 runs (100 to 104 atoms): 31 to 68 s each on 16 vCPUs (AMD EPYC, Intel Xeon).", "RPBE single point in our DFT code, with a search for lower electronic states, 5 runs (100 to 104 atoms): 21 to 107 s each on 16 vCPUs (AMD EPYC, Intel Xeon).", "HSE06-D3(BJ) single point in our DFT code, with a search for lower electronic states, 2 runs (100 to 104 atoms): 11 s each on one H200.", "ωB97M-V single point in our DFT code, with a search for lower electronic states, 2 runs (100 to 104 atoms): 31 to 33 s each on one H200.", "HSE06-D3(BJ) single point in our DFT code, with a search for lower electronic states (104 atoms): 345 s on 16 vCPUs (Intel Xeon).", "ωB97M-V single point in our DFT code, with a search for lower electronic states, 3 runs (100 to 104 atoms): 26 to 36 s each on one H100.", "HSE06-D3(BJ) single point in our DFT code, with a search for lower electronic states, 2 runs (100 to 104 atoms): 17 to 23 s each on one H100.", "search for a molecule's low forms with the learned potential OrbMol-v2, 7 runs (2 to 7 atoms): 9 to 21 s each on 8 vCPUs (AMD EPYC, Intel Xeon).", "r²SCAN+rVV10 relaxation of a molecule in our DFT code, with the learned potential OrbMol-v2 choosing the steps, 7 runs (2 to 8 atoms): 10 to 37 s each on 16 vCPUs (AMD EPYC).", "r²SCAN+rVV10 single point of a molecule in our DFT code, with a search for lower electronic states, 7 runs (2 to 8 atoms): 29 to 117 s each on 8 vCPUs (AMD EPYC, Intel Xeon).", "rev-vdW-DF2 single point of a molecule in our DFT code, with a search for lower electronic states, 7 runs (2 to 8 atoms): 16 to 48 s each on 8 vCPUs (AMD EPYC, Intel Xeon).", "RPBE single point of a molecule in our DFT code, with a search for lower electronic states, 7 runs (2 to 8 atoms): 8 to 49 s each on 8 vCPUs (AMD EPYC, Intel Xeon).", "HSE06-D3(BJ) single point of a molecule in our DFT code, with a search for lower electronic states, 7 runs (2 to 8 atoms): 19 to 70 s each on 8 vCPUs (AMD EPYC, Intel Xeon).", "ωB97M-V single point of a molecule in our DFT code, with a search for lower electronic states, 6 runs (2 to 5 atoms): 63 to 215 s each on 8 vCPUs (AMD EPYC, Intel Xeon).", "a run of our DFT code that needed more memory (8 atoms): 151 s on 8 vCPUs (Intel Xeon).", "ωB97M-V single point of a molecule in our DFT code, with a search for lower electronic states (8 atoms): 226 s on 16 vCPUs (Intel Xeon)."]}